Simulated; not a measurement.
{"formula": "K2SeBr6", "space_group": "P4/mnc", "property": "refractive index and optical absorption", "method": {"name": "r²SCAN+rVV10 by independent particles, moved to HSE06's gap, without excitons, local fields, phonons or spin–orbit coupling", "program": "dft", "known_error": "In our tests on 54 crystals with direct gaps over 1.2 eV, it missed the refractive index measured below the gap by 3% on average, while Abbe numbers were about a quarter too high, and absorption near the edge was often only half the measured."}, "notes": ["The onsets share the error of HSE06's gap. In our tests on 150 semiconductors to which it gave 1 to 4 eV, HSE06 missed the measured gap by 0.3 eV on average, and was up to about 1 eV too narrow in ionic ones.", "The remaining notes are on the crystal's structure and ground state.", "The gap of a halide in r²SCAN+rVV10 is typically 25 to 35% too narrow, by our tests."], "caution": "Some of these results are doubtful; see the notes after them.", "values": {"refractive_index_at_long_wavelengths": 2.34, "electronic_permittivity": 5.47, "refractive_index_at_589_nm": 2.63, "refractive_index_at_589_nm_by_polarisation": {"across c": 2.64, "along c": 2.59}, "birefringence_at_long_wavelengths": 0.031, "birefringence_at_589_nm": 0.054, "abbe_number": null, "onset_of_direct_absorption_at_1_per_μm_eV": 2.83, "onset_above_band_gap_eV": 0.36, "onset_of_direct_absorption_at_10_per_μm_eV": 2.97, "direct_absorption_at_589_nm_per_μm": 0, "efficiency_of_an_ideal_solar_cell_0.5_μm_thick_by_direct_absorption_percent": 5.6}, "structure": {"cell": {"a": 7.163, "c": 10.763}, "sites": [["K", "4d", 0, 0.5, 0.25], ["Se", "2a", 0, 0, 0], ["Br", "4e", 0, 0, 0.2403], ["Br", "8h", 0.2053, 0.2957, 0]], "relaxed_in": "r²SCAN+rVV10", "starting_structure": "a calculated one from the Materials Cloud three-dimensional crystals database, as copied in the data set Massive Atomic Diversity"}, "ground_state": {"method": "r²SCAN+rVV10", "program": "dft", "energy_above_hull_meV_per_atom": 0, "magnetic_order": "none"}, "notes_on_the_results": {"notes": ["Every transition is moved up by 0.56 eV, which makes the least direct gap 2.83 eV, as in HSE06. The band gap in HSE06 is 2.47 eV, and without phonons nothing is absorbed between the two.", "The transition across r²SCAN+rVV10's least direct gap, at R, is allowed: its Kane energy 2|p|²/m is 1.03 eV, as a mean over polarisations (1.2 across c and 0.68 along c). Several states lie at each end, and the Kane energy is summed over those at one end.", "Up to 10 eV, the mean ε₂, smoothed, has peaks of 11 at 3.6 eV and 6.0 at 9.0 eV.", "The mean index rises by 0.3372 from 656 to 486 nm, for an Abbe number of 4.8, which doesn't count, since with phonons the crystal would absorb some of that light across its indirect gap.", "Sunlight (AM1.5G) offers 6.6 mA/cm² above the band gap of 2.47 eV, of which a film 500 nm thick on a mirror, with no reflection at its front, absorbs 2.8 by direct transitions. With only the radiative loss of a perfect absorber with that gap, a film's efficiency would be 5.6%. With so indirect a gap a real film also absorbs with a phonon's help, as silicon does, and could be far more efficient.", "Spin–orbit coupling, which is left out, narrows the band gap by 0.07 eV, and may move the onsets by as much."]}, "run_times": {"this_property": ["HSE06 single point (18 atoms, 32 k-points): 23 s on 32 vCPUs (AMD EPYC).", "r²SCAN+rVV10 single point with independent-particle optics, 2 runs (18 atoms, 36 k-points): 31 s (1 k-point for the optics, 35 empty bands) and 13 min (97 empty bands) on 4 vCPUs (AMD EPYC).", "Together these used 65 vCPU-minutes."]}}